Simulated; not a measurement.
{"formula": "YSiBO5", "space_group": "P3_1", "property": "electronic permittivity and Born charges", "method": {"name": "HSE06 perturbation theory, with the ions held, on the structure from r²SCAN", "program": "dft", "known_error": "In our tests of HSE06 on 19 crystals without moments, the electronic permittivity was typically 2% from the measured one, and at worst 35% too low."}, "notes": ["The indices and the reflectance, at normal incidence, hold well below the gap and above the vibrations, and the polarisability is by Clausius and Mossotti's relation. A single permittivity is a mean over directions, and the single index and the reflectance follow from the mean electronic permittivity. The principal indices are listed lowest first, and the birefringence is their spread.", "Tensors have x along a and y in the plane of a and b, and a Born tensor is that of the atom at its site's listed position, with a row for each direction of the field. An element's sites are numbered in the structure's order.", "The structure's stability wasn't tested in HSE06.", "The remaining notes are on the crystal's structure and ground state.", "The gap in r²SCAN is typically 20 to 30% too narrow, by our tests."], "caution": "The crystal's structure or ground state is in some doubt; see the notes after the results.", "values": {"electronic_permittivity": 3.1, "refractive_index": 1.76, "principal_refractive_indices": [1.756, 1.756, 1.772], "birefringence": 0.016, "reflectance_below_the_gap": 0.076, "electronic_polarisability_Å3_per_formula_unit": 8.23, "electronic_permittivity_tensor": [[3.08, 0, 0], [0, 3.08, 0], [0, 0, 3.14]], "born_charges_e": [{"site": "Y", "mean": 3.87, "tensor": [[4.0, 0.18, -0.15], [0.15, 3.86, 0.03], [-0.2, 0.03, 3.75]]}, {"site": "Si", "mean": 3.22, "tensor": [[3.01, -0.11, 0.13], [-0.07, 3.16, 0.06], [0.12, 0, 3.5]]}, {"site": "B", "mean": 2.49, "tensor": [[2.35, -0.03, -0.11], [-0.01, 2.66, 0.18], [-0.03, 0.17, 2.46]]}, {"site": "O1", "mean": -1.81, "tensor": [[-2.07, 0.02, 0.39], [-0.04, -1.2, 0.27], [0.42, 0.27, -2.15]]}, {"site": "O2", "mean": -1.93, "tensor": [[-2.06, 0.47, 0.22], [0.42, -2.05, -0.01], [0.21, -0.06, -1.66]]}, {"site": "O3", "mean": -1.98, "tensor": [[-1.37, -0.3, -0.07], [-0.35, -2.43, -0.22], [-0.09, -0.15, -2.14]]}, {"site": "O4", "mean": -1.91, "tensor": [[-2.23, 0.13, 0.39], [0.19, -1.86, -0.23], [0.4, -0.17, -1.65]]}, {"site": "O5", "mean": -1.95, "tensor": [[-1.35, 0.29, 0.05], [0.35, -2.41, -0.22], [0.07, -0.18, -2.1]]}]}, "structure": {"cell": {"a": 6.661, "c": 6.535}, "sites": [["Y", "3a", 0.0011, 0.4217, 0], ["Si", "3a", 0.001, 0.4265, 0.4972], ["B", "3a", 0.1183, 0.1005, 0.3655], ["O", "3a", 0.0749, 0.0149, 0.5719], ["O", "3a", 0.1424, 0.3376, 0.3482], ["O", "3a", 0.1501, 0.613, 0.67], ["O", "3a", 0.359, 0.1615, 0.3066], ["O", "3a", 0.5189, 0.3803, 0.6622]], "relaxed_in": "r²SCAN", "starting_structure": "a guess, made by putting other elements into another crystal's structure, and relaxing or resizing it with learned potentials"}, "ground_state": {"method": "r²SCAN", "program": "dft", "energy_above_hull_meV_per_atom": 18, "magnetic_order": "none"}, "notes_on_the_results": {"notes": ["The remaining notes are on the crystal's structure and ground state.", "Learned potentials relaxed some other structures of this formula and put them higher, and DFT didn't calculate them, so one may still be lower."]}, "run_times": {"this_property": ["HSE06 single point (24 atoms, 12 k-points): 10 s on 16 vCPUs (AMD EPYC).", "HSE06 DFPT permittivity and Born charges with their ground state (24 atoms, 12 k-points, further k-points of its own for the field's response): 38 s on 16 vCPUs (AMD EPYC).", "Together these used 13 vCPU-minutes."]}}